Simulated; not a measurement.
{"formula": "Pa2Ru6P", "space_group": "Fm-3m", "property": "electric field gradients and quadrupole couplings", "method": {"name": "r²SCAN", "program": "dft", "known_error": "In our tests on 74 crystals, 83 quadrupole couplings of various elements lay typically 10% from the measured ones, and within 25% four times in five, though small ones can be far off."}, "notes": ["The gradients are for atoms at rest. Vzz is the tensor's principal value of largest size. A coupling is the size of eQVzz/h, for the isotope's tabulated quadrupole moment Q (Stone, IAEA, INDC(NDS)-0833, 2021).", "Spin–orbit coupling is left out, which can move the gradients at and beside Pa. In our tests it moved some heavy elements' by next to nothing, and Bi's in Bi₂Se₃ by over half.", "The remaining notes are on the crystal's structure and ground state.", "Few compounds of Pa have been made, so a missing competing phase is likelier than usual.", "DFT can miss strong correlation in the 5f bands of protactinium, so the real states at the Fermi level may be quite different."], "values": {"sites": {"Pa": {"Vzz_1e21_V_per_m2": 0.0}, "Ru": {"Vzz_1e21_V_per_m2": -5.96, "asymmetry": 0.0, "Vzz_axis": "along ⟨100⟩ (towards a neighbouring P)", "isotope": "101Ru", "quadrupole_coupling_size_MHz": 66.3, "highest_NQR_line_MHz": 19.9}, "P": {"Vzz_1e21_V_per_m2": 0.0}}}, "structure": {"cell": {"a": 8.35}, "sites": [["Pa", "8c", 0.25, 0.25, 0.25], ["Ru", "24e", 0.2647, 0, 0], ["P", "4a", 0, 0, 0]], "relaxed_in": "r²SCAN", "starting_structure": "a calculated one from the Alexandria database"}, "ground_state": {"method": "r²SCAN", "program": "dft", "energy_above_hull_meV_per_atom": 0, "magnetic_order": "none"}, "notes_on_the_results": {"notes": ["Among the atoms of Ru, Vzz lies along 3 different directions.", "By Löwdin's projections, Ru's d orbitals hold 7.31 electrons, and dxy + dx²−y² − (dxz + dyz)/2 − dz² is +0.11, with z along the axis of Vzz. These counts move charge from anions to cations, so they compare only between sites with like neighbours, and to about 0.03 electron. A positive imbalance makes Vzz more positive, but uneven p orbitals, which aren't counted, often outweigh it."]}, "run_times": {"this_property": ["r²SCAN single point with electric field gradients, 2 runs (9 atoms): 33 s (11×11×11 k-mesh) and 51 s (14×14×14 k-mesh) on 4 vCPUs (Intel Xeon).", "r²SCAN single point (9 atoms, 9×9×9 k-mesh): 18 s on 4 vCPUs (Intel Xeon).", "Together these used 6.8 vCPU-minutes."]}}